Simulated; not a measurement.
{"formula": "CaMgBi", "space_group": "I4/mmm", "property": "plasma frequency and Fermi velocity", "method": {"name": "r²SCAN+rVV10", "program": "The DFT code and BoltzTraP2 26.3.1", "known_error": "In our tests on 28 metals, its plasma frequencies missed the measured ones by 13% in the median and were mostly too high, most of all in the magnets Fe and FeSn, at 1.7 and 2.6 times the measured."}, "notes": ["BoltzTraP2 interpolated the bands from 157 irreducible k-points. The sums over the Fermi surface are at 300 K, without spin–orbit coupling. The plasma frequency is Drude's, unscreened. All electrons are taken to have one mean free path λ, which isn't calculated. Correlations that make electrons heavier are left out."], "values": {"plasma_frequency_eV": 1.96, "rms_fermi_velocity_1e5_m_per_s": 4.77, "resistivity_times_mean_free_path_1e-16_ohm_m2": 62.9, "lowest_plasma_frequency_eV": 1.85, "highest_plasma_frequency_eV": 2.17, "resistivity_times_mean_free_path_along_best_axis_1e-16_ohm_m2": 53.9, "resistivity_times_mean_free_path_along_worst_axis_1e-16_ohm_m2": 68.6}, "structure": {"cell": {"a": 4.522, "c": 16.34}, "sites": [["Ca", "4e", 0, 0, 0.1662], ["Mg", "4c", 0, 0.5, 0], ["Bi", "4e", 0, 0, 0.3662]], "relaxed_in": "r²SCAN+rVV10", "starting_structure": "a calculated one from the Alexandria database"}, "ground_state": {"method": "r²SCAN+rVV10", "program": "dft", "energy_above_hull_meV_per_atom": 22, "magnetic_order": "none"}, "notes_on_the_results": {"notes": ["The plasma frequency is 1.85 eV in the ab plane and 2.17 along c, with a root mean square of 1.96. On their own k-mesh, these sums have 0.18 states per eV and atom at the Fermi level.", "The resistivity times λ is 68.6 × 10⁻¹⁶ Ω m² in the ab plane and 53.9 along c, with a harmonic mean of 62.9."]}, "run_times": {"this_property": ["r²SCAN+rVV10 single point with band energies (6 atoms, 288 k-points, bands at 48 k-points): 12 s on 4 vCPUs (AMD EPYC).", "r²SCAN+rVV10 single point with band energies, 2 runs (6 atoms, 288 k-points): 7 s (bands at 157 k-points) and 8 s (bands at 320 k-points) on 16 vCPUs (AMD EPYC).", "BoltzTraP2, band interpolation and Boltzmann transport, 2 runs (6 atoms, 3 bands): 2 s (48 irreducible k-points) and 4 s (157 irreducible k-points) on 4 vCPUs (AMD EPYC).", "Together these used 5.2 vCPU-minutes."]}}